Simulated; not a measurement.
{"formula": "Ag3Au2Br8", "space_group": "P-1", "property": "Mössbauer parameters", "of": {"nucleus": "197Au"}, "method": {"name": "r²SCAN+rVV10", "program": "dft", "known_error": "Those of linear gold(I) were 11 to 38% too small, and those of square-planar gold(III) up to 1.9 mm/s off, most of all where the measured one is near zero."}, "notes": ["Spin–orbit coupling is left out, which can move the gradients at and beside Au. In our tests it moved some heavy elements' by next to nothing, and Bi's in Bi₂Se₃ by over half."], "caution": "The crystal's structure or ground state is in some doubt; see the notes after the results.", "values": {"sites": {"Au": {"isomer_shift_mm_per_s": null, "quadrupole_splitting_mm_per_s": 1.07, "Vzz_1e21_V_per_m2": 10.1, "asymmetry": 0.05, "Vzz_axis": "at 89° to its shortest bond (to Br)"}}}, "structure": {"cell": {"a": 7.185, "b": 7.367, "c": 9.384, "alpha": 106.48, "beta": 117.09, "gamma": 111.21}, "sites": [["Ag", "1a", 0, 0, 0], ["Ag", "2i", -0.1729, 0.6749, 0.5271], ["Au", "2i", 0.0868, 0.6892, 0.2493], ["Br", "2i", 0.1537, 0.1319, 0.774], ["Br", "2i", 0.3129, 0.4949, 0.266], ["Br", "2i", 0.3921, 0.9917, 0.245], ["Br", "2i", 0.2299, 0.6263, 0.7621]], "relaxed_in": "r²SCAN+rVV10", "starting_structure": "a calculated one from the Alexandria database"}, "ground_state": {"method": "r²SCAN+rVV10", "program": "dft", "energy_above_hull_meV_per_atom": 37, "magnetic_order": "none"}, "notes_on_the_results": {"notes": ["The parameters are for atoms at rest. Velocities are for the γ ray of 77.3 keV. The splitting has the sign of eQVzz, for the ground level's tabulated quadrupole moment Q of +547 mb (Stone, IAEA, INDC(NDS)-0833, 2021).", "At Au the isomer shift comes out as −0.69 mm/s.", "By Löwdin's projections in the DFT code, Au's d orbitals hold 9.49 electrons, and dxy + dx²−y² − (dxz + dyz)/2 − dz² is −0.38, with z along the axis of Vzz. These counts move charge from anions to cations, so they compare only between sites with like neighbours, and to about 0.03 electron. A positive imbalance makes Vzz more positive, but uneven p orbitals, which aren't counted, often outweigh it.", "The isomer shift is against a source in Pt, from the density at the nucleus by a straight line that is fitted to the measured shifts of 12 sites. It misses those by nearly a fifth of their range, so the shift isn't given as a value.", "The remaining notes are on the crystal's structure and ground state.", "The crystal's relaxation moved far from the starting structure.", "The crystal's strongest bonds, judged by their lengths, formed layers before its relaxation, and now form a three-dimensional network.", "In our runs, under 1% of the halogen-rich crystals that began from a measured structure were metals without moments. So the real crystal may distort, split its valences or take moments, and have a gap, though HSE06 seldom opened one in such a metal's own structure."]}, "run_times": {"this_property": ["r²SCAN+rVV10 single point with electric field gradients (13 atoms, 567 k-points): 45 s on 16 vCPUs (Intel Xeon).", "r²SCAN+rVV10 single point with electric field gradients on a coarser k-mesh as a check (13 atoms, 288 k-points): 3.4 min on 4 vCPUs (Intel Xeon).", "r²SCAN+rVV10 single point (13 atoms, 288 k-points): 74 s on 16 vCPUs (Intel Xeon).", "Together these used 45 vCPU-minutes."]}}